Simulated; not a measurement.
{"formula": "Y4GaTe2S", "space_group": "P2/m", "property": "relaxed structure and formation energy", "method": {"name": "r²SCAN+rVV10", "program": "dft"}, "notes": ["A learned potential took the relaxation's first steps, and DFT finished it. No distortion of lower symmetry was looked for, except any that an order of spins or orbitals brings, so the crystal may be unstable against one.", "The values with spin–orbit coupling rest on a further run, with no atom moved. All the others leave it out.", "The hull is built from a list of measured and predicted phases of these elements, in the same method. Most of those were relaxed by a learned potential and then loosely by DFT, which in a few left the potential's cell as it was.", "In our tests the cohesive energies of 22 transition metals missed by 0.4 eV per atom on average, and a compound carries its elements' errors in proportion.", "The states at the Fermi level are averaged over about 0.1 eV.", "A label such as Y1 counts that element's sites, in the structure's order.", "Our list of phases has no other structure of this formula, so none was compared."], "values": {"formation_energy_eV_per_atom": -1.582, "energy_above_hull_meV_per_atom": 24, "cohesive_energy_eV_per_atom": 5.14, "band_gap_eV": 0.0, "states_at_fermi_level_per_eV_per_atom": 0.39, "unenhanced_sommerfeld_coefficient_mJ_per_K2_per_mol_of_atoms": 0.93, "density_g_per_cm3": 5.64, "volume_Å3_per_atom": 26.21, "magnetic_order": "none", "formation_energy_with_spin_orbit_eV_per_atom": -1.578, "band_gap_with_spin_orbit_eV": 0.0, "states_at_fermi_level_with_spin_orbit_per_eV_per_atom": 0.4, "dimensions_of_bonding": 3, "is_polar": false, "nearest_neighbours_Å": {"Y–Ga": 2.82, "Y–S": 2.84, "Y–Te": 3.08}, "neighbours": {"Y1": "1 Ga at 2.82 Å, 2 S at 2.84 Å and 3 Te (2 at 3.11 and 1 at 3.14 Å)", "Y2": "2 Ga at 2.85 Å, 1 S at 2.87 Å and 3 Te (1 at 3.08 and 2 at 3.10 Å)", "Ga": "6 Y (2 at 2.82 and 4 at 2.85 Å) [octahedron, angles 87 to 93°]", "Te1": "6 Y (2 at 3.08 and 4 at 3.11 Å)", "Te2": "6 Y (4 at 3.10 and 2 at 3.14 Å)", "S": "6 Y (4 at 2.84 and 2 at 2.87 Å)"}, "shortest_distances_of_other_pairs_Å": {"Y–Y": 3.89}, "lowest_mixture_of_other_formulas": [{"formula": "Y4GaTe3", "space_group": "P2/c", "share_of_atoms": 0.667, "formation_energy_eV_per_atom": -1.428, "structure_is_from": "Alexandria"}, {"formula": "Y4GaS3", "space_group": "I4/mmm", "share_of_atoms": 0.333, "formation_energy_eV_per_atom": -1.961, "structure_is_from": "Alexandria"}], "energy_above_that_mixture_meV_per_atom": 24}, "structure": {"cell": {"a": 7.2, "b": 4.14, "c": 7.432, "beta": 108.81}, "sites": [["Y", "2m", 0.2579, 0, 0.7843], ["Y", "2n", 0.2383, 0.5, 0.2216], ["Ga", "1a", 0, 0, 0], ["Te", "1f", 0, 0.5, 0.5], ["Te", "1g", 0.5, 0, 0.5], ["S", "1e", 0.5, 0.5, 0]], "relaxed_in": "r²SCAN+rVV10", "before_relaxation": {"source": "a calculated one from the Alexandria database", "space_group": "P2/m", "cell": {"a": 7.247, "b": 4.145, "c": 7.485, "beta": 108.66}, "sites": [["Y", "2m", 0.2603, 0, 0.7852], ["Y", "2n", 0.2397, 0.5, 0.2224], ["Ga", "1a", 0, 0, 0], ["Te", "1f", 0, 0.5, 0.5], ["Te", "1g", 0.5, 0, 0.5], ["S", "1e", 0.5, 0.5, 0]]}}, "notes_on_the_results": {"notes": ["Through its 3 Te and 2 S, Y1 shares edges with 8 Y, and corners with 9 Y (Y–S/Te–Y 83 to 180°). Through its 3 Te and 1 S, Y2 shares edges with 5 Y, and corners with 10 Y (Y–S/Te–Y 83 to 180°). That count leaves out Ga.", "The formation energy is relative to hcp Y (ferromagnetic in r²SCAN+rVV10, unlike the real metal; the moments lower that metal by about 40 meV per Y atom), α-Ga, trigonal Te and orthorhombic S₈.", "No lower state came from starting with parallel spins."], "on_the_method": {"known_error": "On compounds with a large volume per atom in our tests, it missed measured formation enthalpies by 0.06 eV per atom and volumes by 1.7% on average. Its competing phases and elements may have used any of our builds. Put on one zero, their energies agreed within 0.13 meV per atom in nine of ten, but about one magnetic run in fifty ended in another state."}}, "run_times": {"relaxation_and_ground_state": ["The learned potential PET-MAD, first guess at the structure, which DFT may not use (8 atoms): 13 s on 4 vCPUs (AMD EPYC).", "r²SCAN+rVV10 single point, 2 runs (8 atoms): 11 s (144 k-points, light settings) and 12 s (48 k-points, spin-polarised) on 4 vCPUs (AMD EPYC).", "r²SCAN+rVV10 single point, 3 runs (8 atoms): from 8 s to 9 s (both of those: 144 k-points, spin-polarised, light settings) on 16 vCPUs (AMD EPYC), summing to 26 s.", "r²SCAN+rVV10 relaxation (8 atoms, 200 k-points, 6 steps): 13 s on 16 vCPUs (AMD EPYC).", "r²SCAN+rVV10 single point with band energies (8 atoms, 240 k-points, bands at 324 k-points): 12 s on 16 vCPUs (AMD EPYC).", "r²SCAN+rVV10 single point with density of states (8 atoms, 96 k-points, 768-point k-mesh for the density of states): 9 s on 16 vCPUs (AMD EPYC).", "r²SCAN+rVV10+SOC single point with density of states (8 atoms, 96 k-points, 768-point k-mesh for the density of states): 29 s on 16 vCPUs (AMD EPYC).", "Together these used 26 vCPU-minutes."]}}